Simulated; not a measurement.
{"formula": "EuVO4", "space_group": "I4_1/amd", "property": "each d shell's own U and V, and the gap and moments with them", "method": {"name": "linear response for U and V in r²SCAN, starting from the crystal as relaxed in r²SCAN", "program": "dft", "settings": {"element": "V"}, "run_in": "r²SCAN+U+V", "as_run": ["The DFT code calculated U and V by linear response in r²SCAN, from small finite shifts of the levels, in the ground state's magnetic order and with no atom moved, and repeated that until they were self-consistent."], "by_quantity": ["band gap, spin moment of Eu: r²SCAN with its own U and V"], "in_general": "U, the repulsion within a d shell, and V, that with the ligands' p shells, come from their occupations' response to shifted levels, self-consistently in r²SCAN, on the ground state's structure and magnetic order. A U belongs to its functional and orbitals, here the 2+ ions'. Gaps missed measured ones by 0.4 eV on average in chlorides, bromides and chalcogenides, and 1 in oxides. MnF₂'s is over 3 eV too narrow. The DFT code calculates the states, their responses and each U and V. Our own scripts take means, gaps and orbitals' shares from its outputs, and the middle of any V that it gives only as a range.", "caveats": ["The f shell of Eu gets no U, so a gap that ends in f states comes out too narrow.", "U and V are calculated, but the orbitals on which they act were chosen here partly for giving gaps nearer to some measured ones, perhaps including this crystal's."]}, "notes": ["The DFT code calculated U and V by linear response in r²SCAN, from small finite shifts of the levels, in the ground state's magnetic order and with no atom moved, and repeated that until they were self-consistent."], "structure": {"origin_choice": 2, "cell": {"a": 7.247, "c": 6.36}, "sites": [["Eu", "4a", 0, 0.75, 0.125], ["V", "4b", 0, 0.25, 0.375], ["O", "16h", 0, 0.0685, 0.2036]], "relaxed_in": "r²SCAN", "starting_structure": "a calculated one from the Materials Project"}, "values": {"mean_U_by_linear_response_in_r²SCAN_in_eV": 6.53, "mean_V_to_the_ligands_by_linear_response_in_r²SCAN_in_eV": 1.31, "band_gap_by_r²SCAN+U+V_in_eV": 0.48, "band_gap_by_r²SCAN+U_with_its_own_U_and_no_V_in_eV": 0.5, "largest_moment_of_an_atom_by_r²SCAN+U+V_in_μB": 5.94}, "notes_on_the_results": {"notes": ["U: V 6.53 eV. V: V–O 1.31 eV at 1.71 Å.", "The f shell of Eu gets no U, so a gap that ends in f states comes out too narrow. With U and V, Eu has 5.94 μB.", "Raising the d levels of one V atom drives electrons out of its shell at 0.430 per eV with the potential held, and at 0.122 once the other electrons have responded. U is roughly the difference of those two rates' reciprocals.", "Occupations of the natural d orbitals, out of 1: V, 3.02 electrons, 0.35 × 2, 0.32, 0.25 × 2 of each spin.", "Band gap: U and V give 0.48 eV, the same U alone gives 0.50 eV, and plain r²SCAN gives 0.50 eV.", "Within 0.3 eV of the k-mesh's band edges, the valence band is 46% O p and 54% other orbitals, and the conduction band 8% O p and 92% other orbitals. Here d is counted on the 2+ ions' orbitals, and the other orbitals are all the rest, such as s bands and the other cations' empty shells.", "The valence band's top has the majority spin, by 0.33 eV, and the conduction band's bottom has the majority spin, by 3.68 eV."]}, "run_times": {"this_calculation": ["r²SCAN+U+V self-consistent Hubbard parameters by finite-difference linear response in the cell and a supercell, with ground states and bands (96 atoms, 1 k-point, spin-polarised): 9.9 min on 32 vCPUs (Intel Xeon)."]}}